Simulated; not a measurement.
{"formula": "NbPt5Al4", "space_group": "Pmmm", "property": "orbital make-up of the electronic states", "method": {"name": "r²SCAN, with Löwdin's projections of the states", "program": "our DFT code", "known_error": "In our tests on 61 crystals, our DFT code and VASP agreed within 0.05 eV on a centre and 1 point on a share nine times in ten, but another choice of orbitals often changes a share by 10 to 60% of itself, and typically moves a centre by 0.1 eV, or by 0.3 for an early metal's d and 0.7 for a metal's p."}, "notes": ["Our DFT code projects the states on free atoms' orbitals, made orthogonal by Löwdin's method, and our own script averages over energy, so counts and shares are approximate.", "A shell's centre is the mean energy of the middle 80% of its filled states, over all its element's atoms, and its marks are the means around their 10% and 90% points. Its count includes its share of the bonds, so a formally empty shell has one too.", "Energies are from the Fermi level, and states are counted down to −12 eV, or −17 for Nb 4d and Al 3p. A shell may have gaps between its marks, so its centre is a mean and needn't be a level. Weight in a distant band can pull a mark far out, and the centre too.", "Densities of states are of both spins, and are converged to about 5%, except beside narrow peaks and in dips. Those at the Fermi level are averaged over about 0.1 eV, so beside a steep edge they take in its tail.", "The rest of the states lies in shells that aren't named, such as most elements' outer s, or in no orbital, as between the atoms. Most metals' empty p shells aren't projected on, so their neighbours' counts and shares take in part of that weight.", "These states are calculated without spin–orbit coupling, which would split Pt 5d."], "values": {"filled_shells": {"Nb 4d": {"electrons_per_atom": 4.2, "centre_eV": -2.65, "lower_mark_eV": -5.8, "upper_mark_eV": -0.4}, "Pt 5d": {"electrons_per_atom": 9.0, "centre_eV": -4.49, "lower_mark_eV": -6.7, "upper_mark_eV": -2.3}, "Al 3p": {"electrons_per_atom": 2.2, "centre_eV": -5.36, "lower_mark_eV": -9.2, "upper_mark_eV": -1.2}}, "states_at_the_fermi_level_per_eV_per_atom": 0.4, "mean_states_per_eV_per_atom_in_ranges_from_the_fermi_level": {"−1.5 to 0 eV": 0.39, "−0.3 to 0 eV": 0.38, "0 to 0.3 eV": 0.44, "0 to 1.5 eV": 0.41}, "shares_at_the_fermi_level_percent": {"Pt 5d": 35, "Nb 4d": 29, "Al 3p": 21, "the rest": 14}, "states_at_the_fermi_level_per_eV_per_atom_of_its_element": {"Nb 4d": 1.17, "Pt 5d": 0.28, "Al 3p": 0.21}}, "structure": {"cell": {"a": 2.823, "b": 3.142, "c": 16.679}, "sites": [["Nb", "1a", 0, 0, 0], ["Pt", "1h", 0.5, 0.5, 0.5], ["Pt", "2t", 0.5, 0.5, 0.1164], ["Pt", "2t", 0.5, 0.5, 0.3052], ["Al", "2q", 0, 0, 0.2083], ["Al", "2q", 0, 0, 0.4024]], "relaxed_in": "r²SCAN", "starting_structure": "a calculated one from the Alexandria database"}, "ground_state": {"method": "r²SCAN", "program": "our DFT code", "energy_above_hull_meV_per_atom": 97, "magnetic_order": "none"}, "notes_on_the_results": {"notes": ["Within 1.5 eV of the Fermi level the density of states, per eV and atom and averaged over about 0.1 eV, is highest (0.49) at +0.30 eV. Within 1.5 eV of the Fermi level it is lowest (0.33) at the upper end of that range."]}, "run_times": {"this_property": ["Our DFT code, r²SCAN single point with density of states (10 atoms, 429 k-points, 1,932-point k-mesh for the density of states): 35 s on 16 vCPUs (Intel Xeon)."]}}